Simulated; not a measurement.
{"formula": "Ag3AsS3", "space_group": "R3c", "property": "surface energy and band edges", "of": {"face": "(2 1 -3 1)", "terminations": ["Ag, with As at 0.27 Å beneath it as cut", "S, with Ag at 0.40 Å and 2 S at 0.57 Å beneath it as cut"]}, "method": {"name": "r²SCAN on a slab", "program": "dft"}, "notes": ["The cut breaks 6.5 Ag–S (2.44 to 2.77 Å) and 2.2 As–S (2.28 Å) bonds per nm², for the two new faces together.", "The slab's two sides differ, so its energy and stress are their means, and any pair of numbers is in the order of the terminations.", "The slab is bare and stoichiometric. A learned potential (PET-OMat) chose its cut and starting positions, from which r²SCAN relaxed it, with its middle held.", "The remaining notes are on the crystal's structure and ground state.", "r²SCAN puts Cu's and Ag's filled d levels too high, so such a compound's gap is typically 0.6 to 1.1 eV too narrow, and can close."], "caution": "Some of these results are doubtful; see the notes after them.", "values": {"mean_surface_energy_J_per_m2": null, "ionisation_energy_eV": null, "electron_affinity_eV": null}, "structure": {"cell": {"a": 10.733, "c": 9.138}, "sites": [["Ag", "18b", 0.0374, 0.4135, 0], ["As", "6a", 0, 0, 0.1167], ["S", "18b", 0.2155, 0.0996, 0.9971]], "relaxed_in": "r²SCAN", "starting_structure": "a measured one from the Crystallography Open Database", "slab": {"atoms": 56, "thickness_A": 13.1, "surface_cell": {"a": 6.9, "b": 13.67, "gamma": 79.1}}}, "ground_state": {"method": "r²SCAN", "program": "dft", "energy_above_hull_meV_per_atom": 0, "magnetic_order": "none"}, "notes_on_the_results": {"notes": ["More than 3.5 Å below the face, neighbouring atoms move 0.7 Å against each other as the slab relaxes, so it may no longer be a piece of this crystal. So its figures are unreliable, and none is given as a value."], "on_the_method": {"known_error": "None applies, since it gives no value."}}, "run_times": {"this_property": ["The learned potential PET-OMat, first guess at the structure, which DFT may not use (14 atoms): 12 s on 4 vCPUs (AMD EPYC).", "The learned potential PET-OMat, screening and relaxations of candidate slabs, 5 runs (at most 128 atoms): from 62 s (1 face) to 5.9 min (12 faces) on 16 vCPUs, summing to 13 min.", "r²SCAN single point, 9 runs: from 23 s (84 atoms, 4 k-points, cell with vacuum) to 6.0 min (84 atoms, 32 k-points, cell with vacuum) on 16 vCPUs (AMD EPYC), summing to 17 min.", "r²SCAN single point, 7 runs: from 13 s (14 atoms, 32 k-points) to 1.8 min (28 atoms, 9 k-points, cell with vacuum) on 4 vCPUs (AMD EPYC), summing to 5.0 min.", "r²SCAN relaxation in a fixed cell, 2 runs (6 k-points, cell with vacuum): 33 s (28 atoms, 8 steps) and 96 s (56 atoms, 7 steps) on 16 vCPUs (AMD EPYC).", "r²SCAN single point with band energies, 2 runs (14 atoms, bands at 1 k-point): 9 s (3×3×3 k-mesh) and 13 s (54 k-points) on 4 vCPUs (AMD EPYC).", "HSE06 single point with band energies (14 atoms, 54 k-points, bands at 4 k-points): 67 s on 16 vCPUs (AMD EPYC).", "Together these used 9.4 vCPU-hours.", "These runs were for 6 cuts of its faces together."]}}